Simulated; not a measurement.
{"formula": "BaCu5ZnP2", "space_group": "P4/mmm", "property": "electric field gradients and quadrupole couplings", "method": {"name": "r²SCAN", "program": "dft", "known_error": "In our tests on 74 crystals, 83 quadrupole couplings of various elements lay typically 10% from the measured ones, and within 25% four times in five, though small ones can be far off."}, "notes": ["The gradients are for atoms at rest. Vzz is the tensor's principal value of largest size. A coupling is the size of eQVzz/h, for the isotope's tabulated quadrupole moment Q (Stone, IAEA, INDC(NDS)-0833, 2021). A site's number counts its element's sites in the structure's order."], "caution": "Some of these results are doubtful; see the notes after them.", "structure": {"cell": {"a": 4.025, "c": 8.991}, "sites": [["Ba", "1a", 0, 0, 0], ["Cu", "1d", 0.5, 0.5, 0.5], ["Cu", "4i", 0, 0.5, 0.3284], ["Zn", "1b", 0, 0, 0.5], ["P", "2h", 0.5, 0.5, 0.2077]], "relaxed_in": "r²SCAN", "starting_structure": "a calculated one, made by putting other elements into a structure from the Materials Project or the Crystallography Open Database and relaxing it with the learned potential PET-OMat"}, "values": {"sites": {"Ba": {"Vzz_1e21_V_per_m2": -6.11, "asymmetry": 0.0, "isotope": "137Ba", "quadrupole_coupling_size_MHz": 34.9, "highest_NQR_line_MHz": 17.4}, "Cu1": {"Vzz_1e21_V_per_m2": -0.18, "asymmetry": 0.0, "Vzz_axis": "along c (towards a neighbouring P)", "isotope": "63Cu", "quadrupole_coupling_size_MHz": 0.953, "highest_NQR_line_MHz": 0.476}, "Cu2": {"Vzz_1e21_V_per_m2": -3.97, "asymmetry": 0.8, "Vzz_axis": "at right angles to c", "isotope": "63Cu", "quadrupole_coupling_size_MHz": 21.1, "highest_NQR_line_MHz": 11.6}, "Zn": {"Vzz_1e21_V_per_m2": 1.27, "asymmetry": 0.0, "isotope": "67Zn", "quadrupole_coupling_size_MHz": 3.76, "highest_NQR_line_MHz": 1.13}, "P": {"Vzz_1e21_V_per_m2": 4.25, "asymmetry": 0.0}}}, "ground_state": {"method": "r²SCAN", "program": "dft", "energy_above_hull_meV_per_atom": 0, "magnetic_order": "none"}, "notes_on_the_results": {"notes": ["At Cu1, a coarser mesh of k-points changes the gradient by 13%.", "By Löwdin's projections, Cu1's d orbitals hold 9.78 electrons, and dxy + dx²−y² − (dxz + dyz)/2 − dz² is +0.03, with z along the axis of Vzz; Cu2's d orbitals hold 9.76 electrons, and dxy + dx²−y² − (dxz + dyz)/2 − dz² is +0.06, with z along the axis of Vzz. These counts move charge from anions to cations, so they compare only between sites with like neighbours, and to about 0.03 electron. A positive imbalance makes Vzz more positive, but uneven p orbitals, which aren't counted, often outweigh it.", "At Ba, Zn and P, a coarser mesh of k-points may change the gradient by up to a quarter, or by 0.04 × 10²¹ V/m² where it is small."]}, "run_times": {"this_property": ["r²SCAN single point with electric field gradients (9 atoms, 2,700 k-points): 20 s on 16 vCPUs (AMD EPYC).", "r²SCAN single point with electric field gradients (9 atoms, 1,210 k-points): 29 s on 4 vCPUs (AMD EPYC).", "r²SCAN single point (9 atoms, 576 k-points): 27 s on 4 vCPUs (AMD EPYC).", "Together these used 9.1 vCPU-minutes."]}}